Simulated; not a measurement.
{"formula": "Bi2WO6", "space_group": "Pca2_1", "property": "a calculation that gave no result", "of": "a U for most anions' p and metals' d shells, and the gap", "method": {"name": "ACBN0, starting from the crystal as relaxed in r²SCAN", "program": "Octopus 16.4", "in_general": "ACBN0 gives most anions' p shells and most metals' filled or filling d shells a U, from their Hartree–Fock energy, self-consistently in PBEsol without spin–orbit coupling. Its orbitals aren't orthogonalised, which can change gaps by 1 eV. A magnet starts from its ground state's order, and its orbitals' states aren't searched. On 67 crystals, four magnetic, our tests missed measured gaps by 0.5 eV on average, and by up to 2.4. Our own scripts read the gaps from them."}, "notes": ["Its times may leave out other runs that it had begun."], "structure": {"cell": {"a": 5.48, "b": 16.569, "c": 5.5}, "sites": [["Bi", "4a", 0.0228, 0.0768, 0], ["Bi", "4a", 0.0242, 0.5768, 0.4917], ["W", "4a", -0.0042, 0.7503, 0.0297], ["O", "4a", 0.0701, 0.1422, 0.6092], ["O", "4a", 0.0755, 0.643, 0.0977], ["O", "4a", 0.2149, 0.7694, 0.7952], ["O", "4a", 0.2283, 0.2688, 0.8498], ["O", "4a", 0.2356, 1.0003, 0.2863], ["O", "4a", 0.2352, 0.5005, 0.7766]], "relaxed_in": "r²SCAN", "starting_structure": "a measured one from the Crystallography Open Database"}, "notes_on_the_results": {"notes": ["The calculation was stopped at our limit on time or memory, which doesn't show that ACBN0 fails here."]}, "run_times": {"this_calculation": ["Octopus, PBEsol ACBN0 self-consistent DFT+U ground state, unfinished (36 atoms, 32 k-points, 32×32×98 real-space grid): 15 min on 32 vCPUs (Intel Xeon)."]}}